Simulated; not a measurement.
{"formula": "Y3Cu4Ge2Si2", "space_group": "Immm", "property": "relaxed structure and formation energy", "method": {"name": "r²SCAN", "program": "dft", "known_error": "On alloys and other crystals with few anions or none in our tests, it missed measured formation enthalpies by 0.05 eV per atom and volumes by 1.5% on average. Its competing phases and elements may have used any of our builds. Put on one zero, their energies agreed within 0.13 meV per atom in nine of ten, but about one magnetic run in fifty ended in another state."}, "notes": ["A learned potential took the relaxation's first steps, and DFT finished it. No distortion of lower symmetry was looked for, except any that an order of spins or orbitals brings, so the crystal may be unstable against one.", "The hull is built from a list of measured and predicted phases of these elements, in the same method. Most of those were relaxed by a learned potential and then loosely by DFT, which in a few left the potential's cell as it was.", "In our tests the cohesive energies of 22 transition metals missed by 0.4 eV per atom on average, and a compound carries its elements' errors in proportion.", "The states at the Fermi level are averaged over about 0.1 eV.", "A label such as Y1 counts that element's sites, in the structure's order.", "The formation energy is relative to hcp Y (ferromagnetic in r²SCAN, unlike the real metal; the moments lower that metal by about 40 meV per Y atom), fcc Cu, diamond Ge and diamond Si.", "Our list of phases has no other structure of this formula, so none was compared."], "structure": {"cell": {"a": 4.177, "b": 6.571, "c": 13.77}, "sites": [["Y", "2a", 0, 0, 0], ["Y", "4j", 0.5, 0, 0.3689], ["Cu", "8l", 0, 0.3119, 0.3376], ["Ge", "4i", 0, 0, 0.2165], ["Si", "4h", 0, 0.1825, 0.5]], "relaxed_in": "r²SCAN", "before_relaxation": {"source": "a calculated one from the Open Quantum Materials Database", "space_group": "Immm", "cell": {"a": 4.186, "b": 6.602, "c": 13.782}, "sites": [["Y", "2a", 0, 0, 0], ["Y", "4j", 0.5, 0, 0.3702], ["Cu", "8l", 0, 0.3109, 0.3373], ["Ge", "4i", 0, 0, 0.2168], ["Si", "4h", 0, 0.1829, 0.5]]}}, "values": {"formation_energy_eV_per_atom": -0.679, "energy_above_hull_meV_per_atom": 27, "cohesive_energy_eV_per_atom": 4.77, "band_gap_eV": 0.0, "states_at_fermi_level_per_eV_per_atom": 0.2, "unenhanced_sommerfeld_coefficient_mJ_per_K2_per_mol_of_atoms": 0.48, "density_g_per_cm3": 6.35, "volume_Å3_per_atom": 17.18, "magnetic_order": "none", "dimensions_of_bonding": 3, "is_polar": false, "nearest_neighbours_Å": {"Cu–Si": 2.39, "Cu–Ge": 2.54, "Y–Si": 2.95, "Y–Cu": 2.96}, "neighbours": {"Y1": "4 Si at 2.95 Å, 2 Ge at 2.98 Å and 8 Cu at 3.30 Å", "Y2": "6 Cu (4 at 2.96 and 2 at 3.10 Å), 2 Ge at 2.96 Å, 4 Si at 3.01 Å and 1 Y at 3.61 Å [2 more Ge at 3.49 Å]", "Cu": "1 Si at 2.39 Å, 1 Cu at 2.47 Å, 3 Ge (2 at 2.54 and 1 at 2.64 Å) and 5 Y (2 at 2.96, 1 at 3.10 and 2 at 3.30 Å) [2 more Cu at 3.29 Å]", "Ge": "6 Cu (4 at 2.54 and 2 at 2.64 Å) and 3 Y (2 at 2.96 and 1 at 2.98 Å) [2 more Y at 3.49 Å]", "Si": "2 Cu at 2.39 Å, 1 Si at 2.40 Å and 6 Y (2 at 2.95 and 4 at 3.01 Å)"}, "lowest_mixture_of_other_formulas": [{"formula": "YCuGe", "space_group": "P6_3/mmc", "share_of_atoms": 0.545, "formation_energy_eV_per_atom": -0.766, "structure_is_by_analogy": true}, {"formula": "YCu2Si2", "space_group": "I4/mmm", "share_of_atoms": 0.455, "formation_energy_eV_per_atom": -0.632, "structure_is_from": "the Materials Project"}], "energy_above_that_mixture_meV_per_atom": 27}, "notes_on_the_results": {"notes": ["No lower state came from starting with parallel spins."]}, "run_times": {"relaxation_and_ground_state": ["The learned potential PET-MAD, first guess at the structure, which DFT may not use (11 atoms): 13 s on 4 vCPUs (AMD EPYC).", "r²SCAN single point, 5 runs (11 atoms): from 10 s (200 k-points, light settings) to 32 s (200 k-points, spin-polarised, light settings) on 4 vCPUs, summing to 99 s.", "r²SCAN relaxation (11 atoms, 192 k-points, 5 steps): 11 s on 16 vCPUs (AMD EPYC).", "r²SCAN single point with band energies (11 atoms, 240 k-points, bands at 193 k-points): 15 s on 16 vCPUs (AMD EPYC).", "Together these used 14 vCPU-minutes."]}}